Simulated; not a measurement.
{"formula": "NbV3Mo6", "space_group": "P-1", "property": "Bader charges", "method": {"name": "r²SCAN, with Bader's analysis of the density", "program": "our DFT code", "known_error": "In our tests on over 100 crystals, our DFT code's and VASP's mean charges of an element differed by 0.01 e in the median, and by about 0.3 e at most, in perchlorates, where our DFT code's match a calculation with all the electrons."}, "notes": ["Sites are numbered by element in the order of the structure's list, and are given only where an element's atoms differ by 0.05 e or more.", "A Bader charge is not an oxidation state: in a salt it's usually smaller, and in an alloy it also counts how the atoms share the space.", "Our own script averages the atoms' charges, and gives any maximum of the density on a bond between two like atoms of a non-metal or metalloid to those atoms.", "Electrons between the atoms, as in an electride, count as an atom's unless the density has a maximum there."], "structure": {"cell": {"a": 2.724, "b": 8.77, "c": 12.675, "alpha": 89.74, "beta": 85.81, "gamma": 89.8}, "sites": [["Nb", "2i", 0.1449, 0.1309, 0.0527], ["V", "2i", 0.255, 0.3758, 0.7474], ["V", "2i", 0.3473, 0.1244, 0.4504], ["V", "2i", 0.4408, 0.3828, 0.1534], ["Mo", "2i", 0.0432, 0.378, 0.3499], ["Mo", "2i", 0.048, 0.8759, 0.3549], ["Mo", "2i", 0.1491, 0.6193, 0.0538], ["Mo", "2i", 0.2559, 0.8706, 0.7444], ["Mo", "2i", 0.3455, 0.6275, 0.4505], ["Mo", "2i", 0.4439, 0.87, 0.1563]], "relaxed_in": "r²SCAN", "starting_structure": "a calculated one from the Alexandria database"}, "values": {"mean_charges_e": {"Nb": 0.33, "V": 0.57, "Mo": -0.34}, "charges_of_unlike_sites_e": {"V1": 0.6, "V2": 0.6, "V3": 0.52, "Mo1": -0.36, "Mo2": -0.36, "Mo3": -0.46, "Mo4": -0.34, "Mo5": -0.23, "Mo6": -0.3}, "mean_basin_volumes_Å3": {"Nb": 15.4, "V": 11.5, "Mo": 16.8}}, "ground_state": {"method": "r²SCAN", "program": "our DFT code", "energy_above_hull_meV_per_atom": 45, "magnetic_order": "none"}, "run_times": {"this_property": ["Our DFT code, r²SCAN single point with Bader charges (20 atoms, 288 k-points): 78 s on 16 vCPUs (Intel Xeon)."]}}